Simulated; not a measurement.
{"formula": "HfZrTiPd4As4", "space_group": "Pm", "property": "relaxed structure and formation energy", "method": {"name": "r²SCAN", "program": "dft", "known_error": "On compounds other than oxides and halides in our tests, it missed measured formation enthalpies by 0.06 eV per atom and volumes by 1.6% on average. Its competing phases and elements may have used any of our builds. Put on one zero, their energies agreed within 0.13 meV per atom in nine of ten, but about one magnetic run in fifty ended in another state."}, "notes": ["A learned potential took the relaxation's first steps, and DFT finished it. No distortion of lower symmetry was looked for, except any that an order of spins or orbitals brings, so the crystal may be unstable against one.", "The values with spin–orbit coupling rest on a further run, with no atom moved. All the others leave it out.", "The hull is built from a list of measured and predicted phases of these elements, in the same method. Most of those were relaxed by a learned potential and then loosely by DFT, which in a few left the potential's cell as it was.", "In our tests the cohesive energies of 22 transition metals missed by 0.4 eV per atom on average, and a compound carries its elements' errors in proportion.", "The states at the Fermi level are averaged over about 0.1 eV.", "A label such as Pd1 counts that element's sites, in the structure's order.", "Our list of phases has no other structure of this formula, so none was compared."], "values": {"formation_energy_eV_per_atom": -0.826, "energy_above_hull_meV_per_atom": 27, "cohesive_energy_eV_per_atom": 4.88, "band_gap_eV": 0.0, "states_at_fermi_level_per_eV_per_atom": 0.13, "unenhanced_sommerfeld_coefficient_mJ_per_K2_per_mol_of_atoms": 0.31, "density_g_per_cm3": 8.89, "volume_Å3_per_atom": 17.71, "magnetic_order": "none", "formation_energy_with_spin_orbit_eV_per_atom": -0.823, "band_gap_with_spin_orbit_eV": 0.0, "states_at_fermi_level_with_spin_orbit_per_eV_per_atom": 0.13, "dimensions_of_bonding": 3, "is_polar": true, "nearest_neighbours_Å": {"Pd–As": 2.43, "Zr–As": 2.66, "Ti–As": 2.67, "Hf–As": 2.73}, "neighbours": {"Hf": "5 As (1 at 2.73, 2 at 2.74 and 2 at 2.86 Å), 6 Pd at 2.93 to 3.24 Å, 2 Zr at 3.44 and 3.49 Å and 2 Ti at 3.48 Å", "Zr": "5 As (1 at 2.66, 2 at 2.70 and 2 at 2.88 Å), 6 Pd at 3.00 to 3.30 Å and 2 Hf at 3.44 and 3.49 Å", "Ti": "5 As (2 at 2.67, 1 at 2.72 and 2 at 2.81 Å), 6 Pd at 2.91 to 3.14 Å and 2 Hf at 3.48 Å", "Pd1 and Pd2": "4 As at 2.43 to 2.72 Å, 2 Pd at 2.77 to 2.90 Å, 1 Hf at 2.93 to 3.24 Å, 2 Ti at 2.93 to 3.04 Å and 1 Zr at 3.02 to 3.30 Å [PdAs₄ tetrahedron, uneven bonds, angles 95 to 117°]", "Pd3 and Pd4": "4 As at 2.51 to 2.74 Å, 2 Pd at 2.77 to 2.90 Å, 2 Hf at 2.96 to 2.99 Å, 2 Zr at 3.00 to 3.05 Å and 1 Ti at 2.91 to 3.14 Å [PdAs₄ tetrahedron, angles 94 to 119°]", "As1": "4 Pd (1 at 2.45, 2 at 2.51 and 1 at 2.72 Å), 2 Ti at 2.67 Å and 1 Hf at 2.73 Å", "As2": "4 Pd (1 at 2.43, 2 at 2.58 and 1 at 2.66 Å), 1 Zr at 2.66 Å and 2 Ti at 2.81 Å", "As3": "4 Pd (2 at 2.53, 1 at 2.55 and 1 at 2.69 Å), 2 Zr at 2.70 Å and 2 Hf at 2.86 Å", "As4": "4 Pd (2 at 2.49, 1 at 2.53 and 1 at 2.74 Å), 1 Ti at 2.72 Å, 2 Hf at 2.74 Å and 2 Zr at 2.88 Å"}, "shortest_distances_of_other_pairs_Å": {"Hf–Hf": 3.87, "Zr–Zr": 3.87, "Ti–Ti": 3.87}, "lowest_mixture_of_other_formulas": [{"formula": "Zr3Pd4As4", "space_group": "Pm", "share_of_atoms": 0.333, "formation_energy_eV_per_atom": -0.934, "structure_is_from": "OQMD"}, {"formula": "Hf3Pd4As4", "space_group": "Pm", "share_of_atoms": 0.232, "formation_energy_eV_per_atom": -0.847, "structure_is_from": "OQMD"}, {"formula": "HfPd5As", "space_group": "P4/mmm", "share_of_atoms": 0.194, "formation_energy_eV_per_atom": -0.684, "structure_is_from": "Alexandria"}, {"formula": "TiAs", "space_group": "P6_3/mmc", "share_of_atoms": 0.182, "formation_energy_eV_per_atom": -1.06, "structure_is_from": "the Materials Project"}, {"formula": "PdAs2", "space_group": "Pa-3", "share_of_atoms": 0.059, "formation_energy_eV_per_atom": -0.345, "structure_is_from": "the Materials Project"}], "energy_above_that_mixture_meV_per_atom": 27}, "structure": {"cell": {"a": 6.604, "b": 3.868, "c": 7.627, "beta": 90.72}, "sites": [["Hf", "1a", 0, 0, 0], ["Zr", "1a", 0.4975, 0, 0.1369], ["Ti", "1b", 0.9211, 0.5, 0.6259], ["Pd", "1a", 0.0856, 0, 0.3772], ["Pd", "1a", 0.5985, 0, 0.7524], ["Pd", "1b", 0.3049, 0.5, 0.8736], ["Pd", "1b", 0.82, 0.5, 0.2531], ["As", "1a", 0.1926, 0, 0.6861], ["As", "1a", 0.6913, 0, 0.4448], ["As", "1b", 0.2222, 0.5, 0.1997], ["As", "1b", 0.7155, 0.5, 0.9331]], "relaxed_in": "r²SCAN", "before_relaxation": {"source": "a calculated one from the Open Quantum Materials Database", "space_group": "Pm", "cell": {"a": 6.595, "b": 3.9, "c": 7.68, "beta": 90.59}, "sites": [["Hf", "1a", 0, 0, 0], ["Zr", "1a", 0.4971, 0, 0.1356], ["Ti", "1b", 0.9235, 0.5, 0.6287], ["Pd", "1a", 0.0874, 0, 0.3782], ["Pd", "1a", 0.6028, 0, 0.7523], ["Pd", "1b", 0.3053, 0.5, 0.8719], ["Pd", "1b", 0.8185, 0.5, 0.2557], ["As", "1a", 0.1951, 0, 0.6857], ["As", "1a", 0.6895, 0, 0.4443], ["As", "1b", 0.22, 0.5, 0.1989], ["As", "1b", 0.7151, 0.5, 0.935]]}}, "notes_on_the_results": {"notes": ["Through its 5 As, Hf shares edges with 2 Hf, 2 Zr, 2 Ti and 6 Pd, and corners with 4 Zr and 8 Pd. Through its 5 As, Zr shares edges with 2 Hf, 2 Zr and 6 Pd, and corners with 4 Hf, 4 Ti and 8 Pd. Through its 5 As, Ti shares edges with 2 Hf, 2 Ti and 6 Pd, and corners with 4 Zr and 8 Pd. Through its 4 As, each Pd shares edges with 1 to 2 Hf, 1 to 2 Zr, 1 to 2 Ti and 2 Pd, and corners with 0 to 3 Hf, 0 to 3 Zr, 0 to 3 Ti and 8 Pd (Pd–As–Pd 97 to 130°).", "The formation energy is relative to hcp Hf, ω-Zr (lower in r²SCAN than its usual form), ω-Ti (lower in r²SCAN than its usual form), fcc Pd (ferromagnetic in r²SCAN, unlike the real metal; the moments lower that metal by about 10 meV per Pd atom) and black As (not its usual form).", "No lower state came from starting with parallel or opposed spins.", "It has no gap, as the valence and conduction bands overlap, by at least 0.27 eV.", "With spin–orbit coupling it has no gap, as the valence and conduction bands overlap by at least 0.26 eV. Without it there is none, as they overlap by at least 0.27 eV. The two overlaps come from different k-points, so a change in them needn't all be the coupling's."]}, "run_times": {"relaxation_and_ground_state": ["The learned potential PET-MAD, first guess at the structure, which DFT may not use (11 atoms): 11 s on 4 vCPUs (Intel Xeon).", "r²SCAN single point, 5 runs (11 atoms): from 20 s (192 k-points, light settings) to 25 s (180 k-points, light settings) on 4 vCPUs (AMD EPYC), summing to 1.9 min.", "r²SCAN single point, 8 runs: from 14 s (11 atoms, 168 k-points, spin-polarised, light settings) to 44 s (22 atoms, 96 k-points, spin-polarised, light settings) on 16 vCPUs, summing to 3.6 min.", "r²SCAN relaxation (11 atoms, 200 k-points, 5 steps): 23 s on 16 vCPUs (AMD EPYC).", "r²SCAN single point with band energies, 4 runs (11 atoms, 240 k-points): from 15 s (bands at 40 k-points) to 56 s (bands at 1,081 k-points) on 16 vCPUs, summing to 1.9 min.", "r²SCAN single point with density of states (11 atoms, 96 k-points, 768-point k-mesh for the density of states): 20 s on 16 vCPUs (AMD EPYC).", "r²SCAN+SOC single point with density of states (11 atoms, 96 k-points, 768-point k-mesh for the density of states): 2.8 min on 16 vCPUs (Intel Xeon).", "r²SCAN+SOC single point with band energies (11 atoms, 96 k-points, bands at 16 k-points): 30 s on 16 vCPUs (AMD EPYC).", "Together these used 2.7 vCPU-hours."]}}